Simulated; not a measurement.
{"series": "Ions by the loss of Cl from SiClₙ(OSiH3), in the gas", "what_changes": "the number of Cl ligands, n", "about": "These values are gathered from the members' own records, and the series may have further members that aren't given here. A pair of members is compared in the methods that have both. The methods disagree on it if two put it in opposite orders, each by more than any stated margin, and it's otherwise too close to tell if one is within that margin. Signs are counted likewise. A percentage is null where the mean size is within the margin. Agreement between methods doesn't show that they're right.", "quantities": [{"quantity": "the threshold at 0 K of dissociative attachment, with the electron on what is lost, in eV", "methods_and_checks": ["A threshold is the least energy that an electron has to bring for the parts at rest, with no barrier or resonance calculated, and a negative one means that the step gives out energy. Single points in PySCF, in a triple-zeta basis with diffuse functions (quadruple zeta for CCSD(T)), on ωB97X-D3(BJ) structures, with a shared spin–orbit shift and, unless the value is vertical, zero-point energy. A member may never have been made. Each ion has the lowest form that any start reached. Other isomers weren't searched for, and may lie lower. Thresholds of attachment aren't checked against measurements."], "members": [{"member": "e⁻ + SiCl(OSiH3) → Si(OSiH3) + Cl⁻", "ωB97M-V": 1.18, "PBE0-D3(BJ)": 1.09, "r²SCAN-D4": 1.07, "B2GP-PLYP-D3(BJ)": 1.09, "CCSD(T)": 1.11}, {"member": "e⁻ + SiCl2(OSiH3) → SiCl(OSiH3) + Cl⁻", "ωB97M-V": -0.96, "PBE0-D3(BJ)": -0.59, "r²SCAN-D4": -0.48, "B2GP-PLYP-D3(BJ)": -0.74, "CCSD(T)": -0.81}, {"member": "e⁻ + SiCl3(OSiH3) → SiCl2(OSiH3) + Cl⁻", "ωB97M-V": 1.31, "PBE0-D3(BJ)": 1.18, "r²SCAN-D4": 1.11, "B2GP-PLYP-D3(BJ)": 1.23, "CCSD(T)": 1.31}], "agreement": {"margin": 0.05, "all methods": {"on_each_member's_sign": {"agree": 3, "disagree": 0}, "on_each_pair's_order": {"agree": 2, "disagree": 0, "too_close_to_tell": 1}}, "PBE0-D3(BJ) against ωB97M-V": {"on_each_member's_sign": {"agree": 3, "disagree": 0}, "on_each_pair's_order": {"agree": 3, "disagree": 0}, "mean_difference": 0.05, "mean_absolute_difference_as_percent_of_the_mean_size": 17.1, "mean_absolute_difference_in_changes_between_members_as_percent_of_their_mean_size": 22.0}, "r²SCAN-D4 against ωB97M-V": {"on_each_member's_sign": {"agree": 3, "disagree": 0}, "on_each_pair's_order": {"agree": 2, "disagree": 0, "too_close_to_tell": 1}, "mean_difference": 0.0567, "mean_absolute_difference_as_percent_of_the_mean_size": 22.9, "mean_absolute_difference_in_changes_between_members_as_percent_of_their_mean_size": 30.0}, "B2GP-PLYP-D3(BJ) against ωB97M-V": {"on_each_member's_sign": {"agree": 3, "disagree": 0}, "on_each_pair's_order": {"agree": 3, "disagree": 0}, "mean_difference": 0.0167, "mean_absolute_difference_as_percent_of_the_mean_size": 11.3, "mean_absolute_difference_in_changes_between_members_as_percent_of_their_mean_size": 13.7}, "CCSD(T) against ωB97M-V": {"on_each_member's_sign": {"agree": 3, "disagree": 0}, "on_each_pair's_order": {"agree": 3, "disagree": 0}, "mean_difference": 0.0267, "mean_absolute_difference_as_percent_of_the_mean_size": 6.4, "mean_absolute_difference_in_changes_between_members_as_percent_of_their_mean_size": 9.7}}}, {"quantity": "the threshold at 0 K of dissociative ionisation, in eV", "methods_and_checks": ["A threshold is the least energy that an electron has to bring for the parts at rest, with no barrier or resonance calculated, and a negative one means that the step gives out energy. Single points in PySCF, in a triple-zeta basis with diffuse functions (quadruple zeta for CCSD(T)), on ωB97X-D3(BJ) structures, with a shared spin–orbit shift and, unless the value is vertical, zero-point energy. A member may never have been made. Each ion has the lowest form that any start reached. Other isomers weren't searched for, and may lie lower. The check that follows covers only the members that are marked as within it. On 16 measured thresholds of dissociative ionisation (of halomethanes, three hydrides and three carbonyls), ωB97M-V is off by a mean of 0.25 eV (2.1%), which passes the limit of 3% that was set beforehand, as do its trends."], "members": [{"member": "e⁻ + SiCl(OSiH3) → Si(OSiH3)⁺ + Cl + 2 e⁻", "ωB97M-V": 10.82, "PBE0-D3(BJ)": 10.98, "r²SCAN-D4": 11.06, "B2GP-PLYP-D3(BJ)": 10.78, "CCSD(T)": 10.86}, {"member": "e⁻ + SiCl2(OSiH3) → SiCl(OSiH3)⁺ + Cl + 2 e⁻", "ωB97M-V": 11.76, "PBE0-D3(BJ)": 11.87, "r²SCAN-D4": 11.91, "B2GP-PLYP-D3(BJ)": 11.74, "CCSD(T)": 11.83}, {"member": "e⁻ + SiCl3(OSiH3) → SiCl2(OSiH3)⁺ + Cl + 2 e⁻", "ωB97M-V": 12.06, "PBE0-D3(BJ)": 12.07, "r²SCAN-D4": 12.11, "B2GP-PLYP-D3(BJ)": 11.98, "CCSD(T)": 12.08}], "agreement": {"margin": 0.05, "all methods": {"on_each_member's_sign": {"agree": 3, "disagree": 0}, "on_each_pair's_order": {"agree": 3, "disagree": 0}}, "PBE0-D3(BJ) against ωB97M-V": {"on_each_member's_sign": {"agree": 3, "disagree": 0}, "on_each_pair's_order": {"agree": 3, "disagree": 0}, "mean_difference": 0.0933, "mean_absolute_difference_as_percent_of_the_mean_size": 0.8, "mean_absolute_difference_in_changes_between_members_as_percent_of_their_mean_size": 12.1}, "r²SCAN-D4 against ωB97M-V": {"on_each_member's_sign": {"agree": 3, "disagree": 0}, "on_each_pair's_order": {"agree": 3, "disagree": 0}, "mean_difference": 0.147, "mean_absolute_difference_as_percent_of_the_mean_size": 1.3, "mean_absolute_difference_in_changes_between_members_as_percent_of_their_mean_size": 15.3}, "B2GP-PLYP-D3(BJ) against ωB97M-V": {"on_each_member's_sign": {"agree": 3, "disagree": 0}, "on_each_pair's_order": {"agree": 3, "disagree": 0}, "mean_difference": -0.0467, "mean_absolute_difference_as_percent_of_the_mean_size": 0.4, "mean_absolute_difference_in_changes_between_members_as_percent_of_their_mean_size": 4.8}, "CCSD(T) against ωB97M-V": {"on_each_member's_sign": {"agree": 3, "disagree": 0}, "on_each_pair's_order": {"agree": 3, "disagree": 0}, "mean_difference": 0.0433, "mean_absolute_difference_as_percent_of_the_mean_size": 0.4, "mean_absolute_difference_in_changes_between_members_as_percent_of_their_mean_size": 4.0}}}, {"quantity": "the threshold at 0 K of dissociative attachment, with the electron on what remains, in eV", "methods_and_checks": ["A threshold is the least energy that an electron has to bring for the parts at rest, with no barrier or resonance calculated, and a negative one means that the step gives out energy. Single points in PySCF, in a triple-zeta basis with diffuse functions (quadruple zeta for CCSD(T)), on ωB97X-D3(BJ) structures, with a shared spin–orbit shift and, unless the value is vertical, zero-point energy. A member may never have been made. Each ion has the lowest form that any start reached. Other isomers weren't searched for, and may lie lower. Thresholds of attachment aren't checked against measurements."], "members": [{"member": "e⁻ + SiCl(OSiH3) → Si(OSiH3)⁻ + Cl", "ωB97M-V": 4.1, "PBE0-D3(BJ)": 3.74, "r²SCAN-D4": 3.68, "B2GP-PLYP-D3(BJ)": 3.91, "CCSD(T)": 3.86}, {"member": "e⁻ + SiCl2(OSiH3) → SiCl(OSiH3)⁻ + Cl", "ωB97M-V": 2.04, "PBE0-D3(BJ)": 2.13, "r²SCAN-D4": 2.22, "B2GP-PLYP-D3(BJ)": 2.13, "CCSD(T)": 2.05}, {"member": "e⁻ + SiCl3(OSiH3) → SiCl2(OSiH3)⁻ + Cl", "ωB97M-V": 2.09, "PBE0-D3(BJ)": 2.15, "r²SCAN-D4": 2.22, "B2GP-PLYP-D3(BJ)": 2.15, "CCSD(T)": 2.16}], "agreement": {"margin": 0.05, "all methods": {"on_each_member's_sign": {"agree": 3, "disagree": 0}, "on_each_pair's_order": {"agree": 2, "disagree": 0, "too_close_to_tell": 1}}, "PBE0-D3(BJ) against ωB97M-V": {"on_each_member's_sign": {"agree": 3, "disagree": 0}, "on_each_pair's_order": {"agree": 2, "disagree": 0, "too_close_to_tell": 1}, "mean_difference": -0.07, "mean_absolute_difference_as_percent_of_the_mean_size": 6.2, "mean_absolute_difference_in_changes_between_members_as_percent_of_their_mean_size": 21.8}, "r²SCAN-D4 against ωB97M-V": {"on_each_member's_sign": {"agree": 3, "disagree": 0}, "on_each_pair's_order": {"agree": 2, "disagree": 0, "too_close_to_tell": 1}, "mean_difference": -0.0367, "mean_absolute_difference_as_percent_of_the_mean_size": 8.9, "mean_absolute_difference_in_changes_between_members_as_percent_of_their_mean_size": 29.1}, "B2GP-PLYP-D3(BJ) against ωB97M-V": {"on_each_member's_sign": {"agree": 3, "disagree": 0}, "on_each_pair's_order": {"agree": 2, "disagree": 0, "too_close_to_tell": 1}, "mean_difference": -0.0133, "mean_absolute_difference_as_percent_of_the_mean_size": 4.1, "mean_absolute_difference_in_changes_between_members_as_percent_of_their_mean_size": 13.6}, "CCSD(T) against ωB97M-V": {"on_each_member's_sign": {"agree": 3, "disagree": 0}, "on_each_pair's_order": {"agree": 2, "disagree": 0, "too_close_to_tell": 1}, "mean_difference": -0.0533, "mean_absolute_difference_as_percent_of_the_mean_size": 3.9, "mean_absolute_difference_in_changes_between_members_as_percent_of_their_mean_size": 15.0}}}]}